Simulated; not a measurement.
{"property": "formation energy and charge levels of a defect in a 2D semiconductor or insulator", "host": "monolayer MoSe₂ (2H)", "formula": "MoSe2", "defect": "an interstitial of vanadium (V) inside the layer", "symbol": "V_i", "series": ["Interstitials in monolayer MoSe₂, with what is put in changing", "Monolayers with V as an interstitial, with the host changing"], "method": "Plane-wave PAW DFT in our DFT code, on a free-standing monolayer that repeats only in its plane, with no symmetry and no vibrations. r²SCAN+rVV10 made 103 rough relaxations in a cell of 48 sites at one k-point, from different sites, remade bonds, random moves and net spins, and from the lowest neutral shapes among 120 relaxations in the learned potential PET-MAD and in another. r²SCAN+rVV10 relaxed the lowest few at each charge in the main cell of 108 sites at Γ, and HSE06, which has no dispersion here, relaxed the lowest few of those, and each charge's shape at the next. r²SCAN+rVV10 also tried HSE06's lowest. rev-vdW-DF2 relaxed only r²SCAN+rVV10's lowest, or failing that HSE06's. Each of these three functionals has its own lattice, which is held. Forces were brought under 0.025 eV/Å. The charges from −2 to +2 were tried. The screened hybrid is a single point on HSE06's structure. It is r²SCAN with a share of exact exchange that follows the sheet's calculated screening, from 6% at short range to 100% at long range. Spin–orbit coupling is only in the values that name it, which are single points with any moment along the normal. Each listed charge's lowest state in the main cell was tested by our DFT code's search for lower electronic states. A charged cell is corrected to a lone defect by our own form of the dielectric-slab correction (after Komsa and others, Phys. Rev. X 4, 031044), with r²SCAN+rVV10's static polarisabilities and the far atoms' potentials.", "lab_check_and_known_error": "This kind missed its lab check for levels, sites and ionisation energies, and passed it for the type of doping. The levels were measured by tunnelling in Mo and W dichalcogenides on substrates, while these sheets are free, and are themselves uncertain by 0.1 to 0.35 eV. With spin–orbit shifts added, HSE06's one-electron levels missed 21 measured depths by 0.30 eV on average (14% of the gap, against a mark of 10%), mostly by being shallower, and ordered 87% of clearly different pairs rightly. Its charge transition levels missed 12 by 0.29 eV (15%), the screened hybrid's by 0.27 (14%), and both ordered only 55% rightly. HSE06 had the measured type of doping in 24 of 26 cases, and the site, shape or spin in 10 of 14, some of them measured on thicker crystals, and two hosts' ionisation energies missed by 3% on average. Before doubtful measurements were set aside those were 25 of 29, 10 of 15 and, for three hosts, 6%. No formation energy was checked against a measurement. In r²SCAN+rVV10, and mostly in Mo and W dichalcogenides, a cell about twice as large moved formation energies and levels by 0.02 eV on average (under 1% of the mean energy or gap), though a shallow carrier's can move by 0.2. In that functional VASP repeated 49 formation energies to 0.02 eV on average (0.7% of their mean size), and 99 levels to under 0.01 eV (0.3% of the gap). In 59 cases from across this kind, a search with three times the starts found an HSE06 state that was over 0.1 eV lower (4% of a typical gap) at 10 of 195 charges, by up to 0.85 eV, though at none in a Mo or W dichalcogenide.", "definitions": "A defect counts as named while its guests stay near their sites and no other atom leaves its own by most of a bond. Other defects of the same atoms, such as swaps, weren't searched in full. Charge transition levels are thermodynamic, between the lowest shapes and spins found at each charge, and include the weakly screened energy of charging a sheet in vacuum. Of the band gaps, only the screened hybrid's and G₀W₀'s have that energy too, so a level just beyond another method's edge (a negative depth) can be inside a free sheet's gap. The screened hybrid's depths can be a few tenths of an eV too large, as its gap is mostly wider than G₀W₀'s and lacks spin–orbit coupling. A substrate or a dielectric would narrow the gap, and make donors and acceptors shallower. A carrier spreads over the cell if its mean weight on the outer half of the atoms is over 60% of that on all. A charge that is only such a carrier isn't counted, and a method that doesn't hold a charge has no value for its levels. A defect that is positive at mid-gap acts as a donor, and one that is negative as an acceptor, while a neutral one may still be a deep trap. There two charges are given where a level lies within 0.1 eV, and a neutral defect's spread carrier counts as given up. The screening length is 2π times the in-plane polarisability. One-electron levels are Kohn–Sham eigenvalues above that method's valence band, aligned by the far atoms with no charge correction. They're among the ten bands on either side of the last filled one, less those that spread over the cell. Without spin or spin–orbit coupling each holds two electrons. HSE06's solid reservoirs have r²SCAN+rVV10's cells, which are scaled to its own minimum unless they hold layers, chains or molecules. In a limit that is rich in one of the host's elements, the monolayer sets the other's, and no further compound is considered. A method in which the monolayer is unstable against its elements has no such limits. Heights count from the bent sheet, and nearest atoms are in Å from the defect's middle, with z along the normal. Moments are Hirshfeld's. A small v is a vacancy.", "notes": ["HSE06 suits metals poorly, so its formation energies that rest on metallic vanadium are less sure, though the levels don't rest on that. In HSE06, r²SCAN+rVV10 and rev-vdW-DF2 that metal has a cohesion of about 3.5, 4.9 and 5.6 eV an atom.", "In r²SCAN+rVV10 the level to the charge +2 lies well inside the valence band, and isn't listed.", "In r²SCAN+rVV10 the level to the charge -2 lies well inside the conduction band, and isn't listed.", "In HSE06 the charge -1 is stable over less than 0.15 eV, which is within the method's error."], "host_values": {"lattice_constants_Å": {"HSE06": [3.281], "r²SCAN+rVV10": [3.304], "rev-vdW-DF2": [3.304]}, "bonds_in_HSE06_Å": {"Mo–Se": [2.51]}, "band_gap_eV": {"HSE06": 1.98, "screened hybrid": 2.44, "r²SCAN+rVV10": 1.57, "rev-vdW-DF2": 1.49, "r²SCAN+rVV10 with spin–orbit coupling": 1.46, "G₀W₀ from r²SCAN, on HSE06's structure": 2.18}, "valence_band_from_the_vacuum_eV": {"HSE06": -5.72, "screened hybrid": -5.99, "r²SCAN+rVV10": -5.58, "rev-vdW-DF2": -5.53, "r²SCAN+rVV10 with spin–orbit coupling": -5.48}, "static_screening_length_in_r²SCAN+rVV10_Å": 49.5, "carriers_trapped_by_the_perfect_sheet": {"about": "In the same cells and methods, the sheet with no defect was searched for a pair of holes or of electrons that traps itself, from joined atoms and broken bonds, and in HSE06 for a single carrier, from a few distortions. A positive depth means that they are lower trapped than in the band, and a negative one that the state is metastable. No barrier to trapping was calculated, and none of this was checked against a measurement.", "states": [{"carriers": "an electron", "structure_in_HSE06": "No bond is made or broken. The largest moment is 0.53 μB, on Mo.", "transition": "(0/-1)", "below_the_conduction_band_eV": {"HSE06": -0.29, "screened hybrid": -0.07}}]}, "formation_energy_eV_per_formula_unit": {"HSE06": -2.31, "r²SCAN+rVV10": -2.05, "rev-vdW-DF2": -1.85}}, "formation_energy_when_neutral_eV": {"from non-magnetic bcc V": {"HSE06": 2.3, "r²SCAN+rVV10": 2.62, "rev-vdW-DF2": 2.77}}, "energy_released_as_the_free_neutral_atom_joins_the_sheet_eV": {"HSE06": 1.22, "r²SCAN+rVV10": 2.29, "rev-vdW-DF2": 2.8}, "charge_with_the_Fermi_level_at_mid_gap": {"HSE06": "+1 or 0", "screened hybrid": "+1 or 0", "r²SCAN+rVV10": "+1 or 0", "rev-vdW-DF2": "+1 or 0"}, "charges_stable_within_the_gap": {"HSE06": [1, 0, -1], "screened hybrid": [1, 0, -1]}, "charge_transition_levels": [{"transition": "(+1/0)", "from_the_vacuum_eV": {"HSE06": -4.75, "screened hybrid": -4.68, "r²SCAN+rVV10": -4.72, "rev-vdW-DF2": -4.71, "r²SCAN+rVV10 with spin–orbit coupling": -4.72}, "above_the_valence_band_eV": {"HSE06": 0.97, "screened hybrid": 1.31, "r²SCAN+rVV10": 0.86, "rev-vdW-DF2": 0.82, "r²SCAN+rVV10 with spin–orbit coupling": 0.76}, "below_the_conduction_band_eV": {"HSE06": 1.0, "screened hybrid": 1.13, "r²SCAN+rVV10": 0.71, "rev-vdW-DF2": 0.67, "r²SCAN+rVV10 with spin–orbit coupling": 0.7}}, {"transition": "(0/-1)", "from_the_vacuum_eV": {"HSE06": -3.8, "screened hybrid": -3.84, "r²SCAN+rVV10": -3.91, "rev-vdW-DF2": -3.93, "r²SCAN+rVV10 with spin–orbit coupling": -3.9}, "above_the_valence_band_eV": {"HSE06": 1.92, "screened hybrid": 2.14, "r²SCAN+rVV10": 1.67, "rev-vdW-DF2": 1.6, "r²SCAN+rVV10 with spin–orbit coupling": 1.58}, "below_the_conduction_band_eV": {"HSE06": 0.05, "screened hybrid": 0.29, "r²SCAN+rVV10": -0.1, "rev-vdW-DF2": -0.11, "r²SCAN+rVV10 with spin–orbit coupling": -0.11}}], "agreement_of_the_methods": "HSE06, r²SCAN+rVV10 and rev-vdW-DF2 agree on the sign of the formation energy from the elements, and span 0.47 eV, or 17% of the largest. HSE06, screened hybrid, r²SCAN+rVV10 and rev-vdW-DF2 agree on its charge at mid-gap, though a level lies close to there. From the vacuum, the 4 functionals' (+1/0) levels span 0.07 eV, or 4% of HSE06's gap. From the vacuum, the 4 functionals' (0/-1) levels span 0.13 eV, or 7% of HSE06's gap.", "states": [{"charge": 1, "method": "HSE06", "net_spin_μB": 0, "structure": "One V lies in the sheet's middle plane, in a hollow, with 3 Mo at 2.32 Å and 6 Se at 2.49 Å.", "Bader_charges_e": ["V +1.08"], "one_electron_levels_in_the_gap_eV": {"HSE06": ["1.57: empty, 55% on Mo, 28% on Se, 17% on V", "1.87 (×2): empty, 58% on Mo, 28% on Se, 15% on V"], "r²SCAN+rVV10 with spin–orbit coupling": ["1.12 (×2): empty", "1.23 (×4): empty", "1.39 (×4): empty"]}, "charge_correction_eV": 0.73, "nearest_atoms": ["V 0.00 0.00 0.00", "Mo -2.01 -1.16 0.00", "Mo 0.00 2.32 0.00", "Mo 2.01 -1.16 0.00", "Se 0.00 -1.90 1.61", "Se 0.00 -1.90 -1.61", "Se -1.65 0.95 1.61", "Se -1.65 0.95 -1.61", "Se 1.65 0.95 1.61", "Se 1.65 0.95 -1.61", "Mo -3.33 1.92 0.00", "Mo 0.00 -3.85 0.00", "Mo 3.33 1.92 0.00"]}, {"charge": 0, "method": "HSE06", "net_spin_μB": 1, "structure": "One V lies in the sheet's middle plane, in a hollow, with 3 Mo at 2.33 Å and 6 Se at 2.49 Å.", "largest_moments_μB": ["V 0.62", "Mo 0.18", "Mo 0.18", "Mo 0.18", "Mo -0.06", "Mo -0.06", "Mo -0.06"], "Bader_charges_e": ["V +1.07"], "one_electron_levels_in_the_gap_eV": {"HSE06": ["1.07: up, filled, 57% on Mo, 28% on Se, 16% on V", "1.87 (×2): up, empty, 76% on Mo, 21% on Se"], "r²SCAN+rVV10 with spin–orbit coupling": ["1.04: filled", "1.38 (×6): empty", "1.44: empty"]}, "nearest_atoms": ["V 0.00 0.00 0.00", "Mo 0.00 2.33 0.00", "Mo 2.02 -1.17 0.00", "Mo -2.02 -1.16 0.00", "Se -1.65 0.95 -1.60", "Se 1.65 0.95 1.60", "Se 1.65 0.95 -1.60", "Se 0.00 -1.91 1.60", "Se 0.00 -1.91 -1.60", "Se -1.65 0.95 1.60", "Mo -3.33 1.92 0.00", "Mo 3.33 1.92 0.00", "Mo 0.00 -3.85 0.00"], "next_states_found": [{"higher_by_eV": {"HSE06": 0.13}, "net_spin_μB": 1, "structure": "One V lies in the sheet's middle plane, in a hollow, with 3 Mo at 2.33 and 2.36 (×2) Å and 6 Se at 2.46 (×4) and 2.52 (×2) Å."}]}, {"charge": -1, "method": "HSE06", "net_spin_μB": 2, "structure": "One V lies in the sheet's middle plane, in a hollow, with 3 Mo at 2.34 and 2.37 (×2) Å and 6 Se at 2.46 (×4) and 2.52 (×2) Å.", "largest_moments_μB": ["V 0.68", "Mo 0.64", "Mo 0.24", "Mo 0.18", "Mo 0.18"], "Bader_charges_e": ["V +1.06"], "one_electron_levels_in_the_gap_eV": {"HSE06": ["1.10: up, filled, 59% on Mo, 30% on Se, 11% on V", "1.24: up, filled, 58% on Mo, 27% on Se, 15% on V", "1.93 (×2): up, empty, 76% on Mo, 21% on Se"], "r²SCAN+rVV10 with spin–orbit coupling": ["1.13: filled", "1.18: filled"]}, "charge_correction_eV": 0.7, "nearest_atoms": ["V 0.00 0.00 0.00", "Mo 0.00 2.34 0.00", "Mo 2.02 -1.23 0.00", "Mo -2.02 -1.23 0.00", "Se 1.68 0.83 1.60", "Se 1.68 0.83 -1.60", "Se -1.68 0.83 1.60", "Se -1.68 0.83 -1.60", "Se 0.00 -1.95 1.60", "Se 0.00 -1.95 -1.60", "Mo 3.33 1.85 0.00", "Mo -3.33 1.85 0.00"], "next_states_found": [{"higher_by_eV": {"HSE06": 0.2}, "net_spin_μB": 0, "structure": "One V lies in the sheet's middle plane, in a hollow, with 3 Mo at 2.34 Å and 6 Se at 2.48 Å."}]}], "lowest_neutral_shapes_of_the_search": [{"method": "r²SCAN+rVV10, roughly, in the small cell", "above_the_lowest_eV": 0.0, "net_spin_μB": 1, "structure": "One V lies in the sheet's middle plane, in a hollow, with 3 Mo at 2.33 Å and 6 Se at 2.50 Å. Of the host's atoms, these have drawn together: Mo–Mo from 3.30 to 2.94 Å (×4)."}, {"method": "r²SCAN+rVV10, roughly, in the small cell", "above_the_lowest_eV": 0.81, "net_spin_μB": 1, "structure": "One Mo lies in the sheet's middle plane, in a hollow, with 1 V at 2.34 Å, 2 Mo at 2.44 and 2.46 Å and 6 Se at 2.51 (×4) and 2.60 (×2) Å. One V lies 0.66 Å sideways from a site of Mo, with 6 Se at 2.34 (×2), 2.70 (×2) and 3.06 (×2) Å and 5 Mo at 2.34, 2.76, 2.94, 3.20 and 3.65 Å. Of the host's atoms, these have drawn together: Mo–Mo from 3.30 to 2.92 Å and Mo–Mo from 3.30 to 2.93 Å."}, {"method": "r²SCAN+rVV10, roughly, in the small cell", "above_the_lowest_eV": 0.83, "net_spin_μB": 1, "structure": "One Mo lies in the sheet's middle plane, in a hollow, with 6 Se at 2.49 (×2), 2.55 (×2) and 2.69 (×2) Å, 3 Mo at 2.50, 2.52 and 3.69 Å and 1 V at 2.66 Å. One V lies in the sheet's middle plane, in a hollow, with 6 Se at 2.42 (×2), 2.54 (×2) and 2.67 (×2) Å and 4 Mo at 2.42, 2.47, 2.66 and 3.67 Å. A site of Mo is empty, and around it Se–Se is 3.31, 3.36, 3.38, 3.47 (×2), 3.51 (×2) and 3.62 (×2) Å, against 3.30 Å in the perfect sheet."}, {"method": "r²SCAN+rVV10, roughly, in the small cell", "above_the_lowest_eV": 1.07, "net_spin_μB": 1, "structure": "One V lies 1.13 Å from the sheet's middle plane, in line with a site of Mo along the normal, with 7 Mo at 2.02, 3.50 (×4) and 3.52 (×2) Å and 3 Se at 2.35 Å. Of the host's atoms, these have drawn apart: Mo–Se from 2.53 to 3.57 Å (×2) and Mo–Se from 2.53 to 3.58 Å."}], "run_times": ["r²SCAN+rVV10 single point in our DFT code (48 atoms): 16 s on 4 vCPUs (AMD EPYC).", "r²SCAN+rVV10 rough relaxations of the search, up to eight in turn, in our DFT code, 19 runs (49 atoms): 128 to 3,020 s each on 4 vCPUs (AMD EPYC, Intel Xeon).", "relaxations with a learned potential, and not DFT (49 atoms): 9 s on one shared H100.", "relaxations with the learned potential PET-MAD, and not DFT (49 atoms): 167 s on 16 vCPUs (AMD EPYC).", "r²SCAN+rVV10 single point in our DFT code, 5 runs (108 to 109 atoms): 37 to 171 s each on 16 vCPUs (AMD EPYC, Intel Xeon).", "r²SCAN+rVV10 relaxation in our DFT code, 14 runs (109 atoms): 139 to 646 s each on 16 vCPUs (AMD EPYC, Intel Xeon).", "HSE06 single point in our DFT code (108 atoms): 18 s on one H200.", "HSE06 relaxation in our DFT code, 7 runs (109 atoms): 16 to 30 s each on one H100.", "r²SCAN+rVV10 search for a lower electronic state in our DFT code, 5 runs (109 atoms): 325 to 5,274 s each on 16 vCPUs (AMD EPYC, Intel Xeon).", "HSE06 search for a lower electronic state in our DFT code, 5 runs (109 atoms): 52 to 332 s each on one H100.", "screened hybrid single point in our DFT code (108 atoms): 23 s on one H200.", "screened hybrid single point with a search for a lower electronic state in our DFT code, 3 runs (109 atoms): 70 to 124 s each on one H100.", "rev-vdW-DF2 single point in our DFT code (108 atoms): 30 s on 16 vCPUs (AMD EPYC).", "rev-vdW-DF2 relaxation with a search for a lower electronic state in our DFT code, 3 runs (109 atoms): 128 to 548 s each on 16 vCPUs (AMD EPYC, Intel Xeon).", "r²SCAN+rVV10 spin–orbit single point in our DFT code (108 atoms): 14 s on one H200.", "r²SCAN+rVV10 spin–orbit single point with a search for a lower electronic state in our DFT code, 3 runs (109 atoms): 33 to 49 s each on one H100."]}